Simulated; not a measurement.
{"formula": "IrO2", "space_group": "P4_2/mnm", "property": "relaxed structure and ground state", "method": {"name": "HSEsol", "program": "dft", "in_general": "The crystal is relaxed with density functional theory in a plane-wave PAW code, using HSEsol, a hybrid of PBEsol with a quarter of exact exchange at short range, with spin. DFT starts from a learned potential's guess (PET-MAD or PET-OMat) where that lies near the starting structure, and from the starting structure too where the guess goes far. A few collinear magnetic orders are tried wherever a moment survives, and the relaxation keeps the starting symmetry unless such an order lowers it. All this is at 0 K, for perfectly ordered crystals, without zero-point energy, spin–orbit coupling, a Hubbard U or long-range dispersion forces. Here r²SCAN relaxes each crystal first and searches its magnetic orders. HSEsol then relaxes it again on a coarser k-mesh, and its energy is corrected to the usual mesh by the change that r²SCAN shows between the two. In HSE06, where we tested it, that leaves an error of about 2 meV per atom in an insulator, and up to 20 in a metal. Where both functionals give a crystal no moments and a gap of over 0.15 eV, and r²SCAN shows that the coarser mesh displaces its structure, that is corrected in the same way.", "caveats": ["HSEsol keeps HSE06's screening length, which HSE06's authors chose partly by its agreement with 13 solids' measured band gaps."]}, "notes": ["HSEsol began from r²SCAN's result, and ran on a coarser k-mesh. Its energy is corrected to the usual mesh by the change that r²SCAN shows between the two, which in a metal leaves it uncertain by 5 to 20 meV per atom."], "caution": "Some of these results are doubtful; see the notes after them.", "structure": {"cell": {"a": 4.453, "c": 3.125}, "sites": [["Ir", "2a", 0, 0, 0], ["O", "4f", 0.3077, 0.3077, 0]], "relaxed_in": "HSEsol", "starting_structure": "a measured one from the Crystallography Open Database", "before_relaxation": {"space_group": "P4_2/mnm", "cell": {"a": 4.505, "c": 3.159}, "sites": [["Ir", "2a", 0, 0, 0], ["O", "4f", 0.3077, 0.3077, 0]]}}, "values": {"volume_Å3_per_atom": 10.33, "density_g_per_cm3": 12.02, "formation_energy_eV_per_atom": -0.872, "band_gap_eV": 0.0, "magnetic_order": "ferromagnetic", "net_spin_moment_μB_per_formula_unit": 0.92, "largest_atomic_spin_moment_μB": 0.4}, "measured": ["Measured at an unlisted temperature: a = 4.505 Å and c = 3.159 Å (Bolzan et al., Acta Crystallographica B, 1997; COD 2101854). The relaxed volume is 3.4% smaller. In the measured cell, the relaxed fractional coordinates put every atom within 0.01 Å of its measured place."], "notes_on_the_results": {"notes": ["Relaxed IrO₂: space group P4_2/mnm, 6 atoms in the primitive cell, 10.33 Å³ per atom, 12.02 g/cm³", "Neighbours: Ir has 6 O (2 at 1.94 and 4 at 1.98 Å) [IrO₆ octahedron, angles 76 to 104°]. O has 3 Ir (1 at 1.94 and 2 at 1.98 Å). The shortest Ir–Ir distance is 3.13 Å.", "Formation energy: −0.872 eV per atom, from fcc Ir (space group Fm-3m) and O₂ molecules.", "Magnetism: ferromagnetic, with a net moment of 0.92 μB per formula unit (μ₀M = 0.347 T). The moments within atomic spheres, whose radii are about 0.4 of each atom's shortest bond and so grow with it, are Ir 0.40, O 0.17 μB. r²SCAN gives smaller moments or none. These came from a start with parallel high spins in HSEsol, which ended 28 meV per atom below its run from r²SCAN's state, before any atom moved. Opposed spins of that size weren't tried, so they may lie lower.", "r²SCAN had relaxed the crystal to 10.61 Å³ per atom.", "Band gap (HSEsol): none, so it is a metal. The run keeps the crystal's symmetry, so it would miss a gap that needs orbitals or charges to order."]}, "run_times": {"this_calculation": ["r²SCAN single point, 19 runs: from 3 s (6 atoms, 300 k-points, light settings) to 25 s (12 atoms, 160 k-points, spin-polarised, light settings) on 4 vCPUs, summing to 2.3 min.", "r²SCAN single point (12 atoms, 192 k-points, spin-polarised, light settings): 5 s on 16 vCPUs (AMD EPYC).", "r²SCAN relaxation, 2 runs (6 atoms, 588 k-points, spin-polarised): 7 s (5 steps) and 7 s (6 steps) on 16 vCPUs (AMD EPYC).", "r²SCAN single point (6 atoms, 300 k-points, spin-polarised, light settings): 13 s on 4 vCPUs (AMD EPYC).", "r²SCAN+U single point, 23 runs: from 4 s (6 atoms, 175 k-points, spin-polarised) to 15 s (6 atoms, 1,408 k-points, spin-polarised) on 4 vCPUs, summing to 2.4 min.", "r²SCAN+U single point, 2 runs (12 atoms, spin-polarised): 5 s (192 k-points, light settings) and 11 s (704 k-points) on 16 vCPUs (AMD EPYC).", "r²SCAN+U search for the lowest filling of the orbitals, 2 runs (spin-polarised, light settings): 7 s (12 atoms, 30 k-points) and 8 s (6 atoms, 54 k-points) on 4 vCPUs (AMD EPYC).", "HSEsol single point, 4 runs (6 atoms, 250 k-points): from 17 s to 79 s (spin-polarised) on 16 vCPUs, summing to 3.0 min.", "PBEsol+U single point (6 atoms, 54 k-points, spin-polarised): 3 s on 4 vCPUs (AMD EPYC).", "HSEsol relaxation, 2 runs (6 atoms, 250 k-points): 1.9 min (5 steps) and 2.6 min (spin-polarised, 4 steps) on 16 vCPUs.", "Together these used 2.5 vCPU-hours."]}}